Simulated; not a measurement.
{"formula": "Cu6AuGe", "space_group": "P-6m2", "property": "Mössbauer parameters", "of": {"nucleus": "197Au"}, "method": {"name": "r²SCAN", "program": "dft", "known_error": "In our tests on ten salts, and no alloy, its splittings missed the measured ones by 0.4 mm/s on average, and by as much where they were small."}, "notes": ["The parameters are for atoms at rest. They are calculated with harder PAW data than usual. Velocities are for the γ ray of 77.3 keV. The splitting has the sign of eQVzz, for the ground level's tabulated quadrupole moment Q of +547 mb (Stone, IAEA, INDC(NDS)-0833, 2021).", "Spin–orbit coupling is left out, which can move the gradients at and beside Au. In our tests it moved some heavy elements' by next to nothing, and Bi's in Bi₂Se₃ by over half.", "The line was fitted to shifts from −1.47 to +2.45 mm/s, so one outside that range may be further off."], "structure": {"cell": {"a": 5.254, "c": 4.263}, "sites": [["Cu", "3j", 0.5016, 0.4984, 0], ["Cu", "3k", 0.827, 0.173, 0.5], ["Au", "1a", 0, 0, 0], ["Ge", "1d", "1/3", "2/3", 0.5]], "relaxed_in": "r²SCAN", "starting_structure": "a calculated one from the Alexandria database"}, "values": {"sites": {"Au": {"isomer_shift_mm_per_s": null}}}, "ground_state": {"method": "r²SCAN", "program": "dft", "energy_above_hull_meV_per_atom": 13, "magnetic_order": "none"}, "notes_on_the_results": {"notes": ["At Au the isomer shift comes out as +2.81 mm/s.", "At Au the calculation gives a quadrupole splitting of 0.00 mm/s, from Vzz = +0.045 along c and η = 0 (a coarser mesh of k-points changes it by 0.02 mm/s), with Vzz in 10²¹ V/m². The mesh changes the quadrupole splitting by more than its size, so it isn't given as a value.", "By Löwdin's projections, Au's d orbitals hold 9.75 electrons, and dxy + dx²−y² − (dxz + dyz)/2 − dz² is 0.00, with z along the axis of Vzz. These counts move charge from anions to cations, so they compare only between sites with like neighbours, and to about 0.03 electron. A positive imbalance makes Vzz more positive, but uneven p orbitals, which aren't counted, often outweigh it.", "The isomer shift is against a source in Pt, from the density at the nucleus by a straight line that is fitted to the measured shifts of 12 sites. It misses those by nearly a fifth of their range, so the shift isn't given as a value."]}, "run_times": {"this_property": ["r²SCAN single point with electric field gradients (8 atoms, 4,864 k-points, 800 eV cutoff): 54 s on 16 vCPUs (AMD EPYC).", "r²SCAN single point with electric field gradients (8 atoms, 2,160 k-points, 800 eV cutoff): 63 s on 4 vCPUs (AMD EPYC).", "r²SCAN single point (8 atoms, 1,200 k-points): 40 s on 4 vCPUs (AMD EPYC).", "Together these used 21 vCPU-minutes."]}}